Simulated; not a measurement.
{"formula": "AgCuScSe3", "space_group": "Cmcm", "property": "band gap", "method": {"name": "HSE06, without phonons or spin–orbit coupling", "program": "dft", "known_error": "In our tests HSE06 closed several narrow gaps, of up to 0.3 eV, and an optical one of 0.75 eV. A zero can also be false where the real crystal has a lower symmetry."}, "notes": ["The calculation keeps the crystal's symmetry, so it could miss a gap that needs orbitals or charges to order, or atoms to pair."], "structure": {"cell": {"a": 3.737, "b": 12.91, "c": 10.078}, "sites": [["Ag", "4c", 0, 0.218, 0.25], ["Cu", "4c", 0, 0.5268, 0.25], ["Sc", "4a", 0, 0, 0], ["Se", "4c", 0, 0.907, 0.25], ["Se", "8f", 0, 0.3592, 0.5626]], "relaxed_in": "r²SCAN+rVV10", "starting_structure": "a calculated one from the Open Quantum Materials Database"}, "values": {"band_gap_eV": 0.0}, "ground_state": {"method": "r²SCAN+rVV10", "program": "dft", "energy_above_hull_meV_per_atom": 97, "band_gap_eV": 0.0, "magnetic_order": "none"}, "run_times": {"this_property": ["HSE06 single point with band energies (12 atoms, 96 k-points, bands at 9 k-points): 62 s on 16 vCPUs (Intel Xeon).", "HSE06 single point (12 atoms, 96 k-points): 29 s on 16 vCPUs (Intel Xeon).", "Together these used 24 vCPU-minutes."]}}